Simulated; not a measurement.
{"formula": "La6RhSn2", "space_group": "P-62m", "property": "plasma frequency and Fermi velocity", "method": {"name": "r²SCAN", "program": "The DFT code and BoltzTraP2 26.3.1", "known_error": "In our tests on 28 metals, its plasma frequencies missed the measured ones by 13% in the median and were mostly too high, most of all in the magnets Fe and FeSn, at 1.7 and 2.6 times the measured."}, "notes": ["BoltzTraP2 interpolated the bands from 737 irreducible k-points. The sums over the Fermi surface are at 300 K, without spin–orbit coupling, averaged over magnetic domains. The plasma frequency is Drude's, unscreened. All electrons are taken to have one mean free path λ, which isn't calculated. Correlations that make electrons heavier are left out.", "These are the figures of the magnetic order that is given, and can change much with that order.", "The remaining notes are on the crystal's structure and ground state.", "r²SCAN can give a metal moments that are too large, or that the real one lacks, and can choose the wrong order."], "caution": "The crystal's structure or ground state is in some doubt; see the notes after the results.", "structure": {"cell": {"a": 8.691, "c": 4.377}, "sites": [["La", "3f", 0.4122, 0, 0], ["La", "3g", 0.7632, 0, 0.5], ["Rh", "1a", 0, 0, 0], ["Sn", "2d", "1/3", "2/3", 0.5]], "relaxed_in": "r²SCAN", "starting_structure": "a calculated one from the Alexandria database"}, "values": {"plasma_frequency_eV": 1.29, "rms_fermi_velocity_1e5_m_per_s": 1.44, "resistivity_times_mean_free_path_1e-16_ohm_m2": 48.0, "lowest_plasma_frequency_eV": 1.19, "highest_plasma_frequency_eV": 1.46, "resistivity_times_mean_free_path_along_best_axis_1e-16_ohm_m2": 37.2, "resistivity_times_mean_free_path_along_worst_axis_1e-16_ohm_m2": 56.0}, "ground_state": {"method": "r²SCAN", "program": "dft", "energy_above_hull_meV_per_atom": 47, "magnetic_order": "antiferromagnetic"}, "notes_on_the_results": {"notes": ["The plasma frequency is 1.19 eV in the ab plane and 1.46 along c, with a root mean square of 1.29. On their own k-mesh, these sums have 0.98 states per eV and atom at the Fermi level.", "The resistivity times λ is 56.0 × 10⁻¹⁶ Ω m² in the ab plane and 37.2 along c, with a harmonic mean of 48.0.", "The remaining notes are on the crystal's structure and ground state.", "In its magnetic order, a distortion shifts atoms by up to 0.04 Å, which is averaged out in the structure that is given."]}, "run_times": {"this_property": ["r²SCAN single point with band energies, 8 runs (18 atoms, 198 k-points, spin-polarised): from 4.4 min (bands at 46 k-points) to 8.8 min (bands at 320 k-points) on 16 vCPUs (AMD EPYC), summing to 53 min.", "BoltzTraP2, band interpolation and Boltzmann transport, 4 runs (18 atoms, 26 bands): from 5 s (46 irreducible k-points) to 9 s (737 irreducible k-points) on 4 vCPUs (AMD EPYC), summing to 24 s.", "Together these used 14 vCPU-hours."]}}